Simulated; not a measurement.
{"formula": "DyGaO3", "space_group": "Pnma", "property": "Bader charges", "method": {"name": "r²SCAN, with Bader's analysis of the density", "program": "our DFT code", "known_error": "In our tests on ten compounds of lanthanides with 4f in the core, our DFT code's charge on the lanthanide was 0.03 to 0.08 e higher than VASP's, and no other element's differed by more."}, "notes": ["A Bader charge is not an oxidation state: in a salt it's usually smaller, and in an alloy it also counts how the atoms share the space.", "Our own script averages the atoms' charges, and gives any maximum of the density on a bond between two like atoms of a non-metal or metalloid to those atoms.", "The remaining notes are on the crystal's structure and ground state.", "Dy is calculated as trivalent, with its 4f electrons held in the core, so their moment and levels are left out. Its PAW file is pslibrary's, regenerated with an added f projector that was set by agreement with VASP.", "The gap in r²SCAN is usually too narrow, but the 4f levels that are left out, above all Pr's and Tb's, can really lie inside a wide gap, and make the real one narrower still."], "caution": "The crystal's structure or ground state is in some doubt; see the notes after the results.", "structure": {"cell": {"a": 5.532, "b": 7.537, "c": 5.244}, "sites": [["Dy", "4c", 0.0678, 0.25, 0.4814], ["Ga", "4a", 0, 0, 0], ["O", "4c", 0.4657, 0.25, 0.6061], ["O", "8d", 0.1969, 0.5545, 0.6953]], "relaxed_in": "r²SCAN", "starting_structure": "a calculated one from the Materials Project"}, "values": {"mean_charges_e": {"Dy": 2.2, "Ga": 1.99, "O": -1.4}, "mean_basin_volumes_Å3": {"Dy": 12.8, "Ga": 6.8, "O": 11.7}}, "ground_state": {"method": "r²SCAN", "program": "our DFT code", "energy_above_hull_meV_per_atom": 25, "magnetic_order_without_4f_moments": "none"}, "notes_on_the_results": {"notes": ["The remaining notes are on the crystal's structure and ground state.", "Learned potentials relaxed some other structures of this formula and put them higher, and DFT didn't calculate them, so one may still be lower."]}, "run_times": {"this_property": ["Our DFT code, r²SCAN single point with Bader charges (20 atoms, 200 k-points): 43 s on 4 vCPUs (AMD EPYC)."]}}